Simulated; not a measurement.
{"material": "amorphous Al₉₃Hf₇ oxide", "nominal_atomic_percent": {"Al": 36.69, "Hf": 2.76, "O": 60.55}, "how_its_cells_were_made": "The learned potential PET-MAD-S 1.6 cooled 6 melts of about 99 atoms (starting temperature 3100 to 3500 K) at 68 to 76 K/ps, with its pressure corrected to DFT's, to 45% of their starting temperature, and then to 300 K in a few ps. VASP, in r²SCAN+rVV10 without spin, then relaxed each glass's atoms and volume at 0 K. Springs kept the hot anions from pairing. So fast a quench leaves more disorder than a real glass has, and the composition may really crystallise or unmix.", "cell": "Number 6 of 6. One cell's values scatter about the glass's.", "atoms_in_the_cell": {"Al": 36, "Hf": 3, "O": 60}, "structure": {"method": "A learned potential's quench, last relaxed in r²SCAN+rVV10 by our DFT code.", "cubic_cell_side_angstrom": 10.348, "positions_angstrom": {"Al": [[8.31, 8.13, 3.59], [2.62, 3.87, 4.55], [7.05, 2.82, 5.17], [9.14, 7.33, 6.07], [6.54, 6.57, 7.65], [7.89, 5.16, 2.96], [4.8, 8.51, 6.77], [7.18, 9.48, 8.9], [3.07, 10.26, 1.44], [2.7, 10.19, 8.55], [0.98, 2.12, 6.66], [7.2, 10.02, 5.84], [8.77, 1.8, 7.71], [6.88, 7.54, 0.95], [10.2, 9.57, 7.76], [7.32, 4.72, 9.95], [7.4, 1.6, 10.2], [10.04, 2.71, 3.68], [0.38, 5.74, 3.82], [4.74, 1.41, 9.91], [0.23, 4.54, 8.69], [4.2, 1.51, 3.16], [2.77, 5.86, 6.56], [5.09, 6.08, 4.65], [10.22, 4.39, 0.97], [9.44, 8.94, 0.83], [9.03, 6.96, 9.03], [1.84, 0.59, 4.15], [2.91, 5.1, 9.84], [5.4, 9.07, 3.6], [6.1, 3.33, 7.84], [7.56, 0.94, 3.17], [9.65, 1.3, 1.41], [1.11, 8.34, 2.76], [1.22, 7.47, 9.46], [1.63, 8.0, 5.66]], "Hf": [[5.3, 3.77, 2.12], [3.57, 6.99, 1.69], [3.91, 1.7, 6.61]], "O": [[2.5, 3.11, 6.14], [7.09, 9.5, 3.17], [8.12, 8.59, 5.34], [5.17, 7.71, 0.94], [7.73, 8.98, 0.39], [10.13, 7.49, 0.12], [3.6, 5.26, 5.11], [6.72, 3.07, 9.61], [9.16, 4.59, 9.83], [10.05, 0.78, 7.05], [3.36, 0.28, 10.1], [2.32, 1.04, 2.53], [9.4, 1.05, 3.19], [7.68, 2.98, 6.96], [4.07, 10.02, 7.47], [1.37, 9.06, 8.67], [9.73, 8.55, 2.59], [3.7, 3.27, 3.34], [7.53, 1.12, 4.98], [8.92, 1.49, 9.43], [1.27, 6.26, 5.55], [2.36, 8.7, 1.58], [1.62, 9.15, 4.29], [4.62, 7.43, 3.56], [2.14, 1.22, 7.66], [6.18, 0.42, 9.74], [5.59, 6.79, 6.17], [3.14, 7.69, 6.56], [0.77, 1.73, 4.89], [5.99, 2.12, 3.36], [6.18, 5.03, 8.39], [0.94, 4.08, 4.01], [3.98, 5.03, 1.0], [4.62, 2.38, 8.45], [7.45, 0.25, 7.47], [8.88, 8.73, 8.55], [8.3, 6.5, 7.37], [10.31, 2.87, 1.78], [6.14, 4.97, 3.77], [2.93, 5.13, 8.1], [2.64, 6.83, 10.17], [3.5, 0.92, 4.78], [8.38, 3.6, 4.06], [0.33, 6.31, 8.39], [4.64, 2.15, 1.14], [0.1, 10.31, 0.71], [9.64, 5.33, 2.33], [7.82, 1.45, 1.47], [6.06, 8.25, 8.12], [10.33, 3.27, 7.55], [7.47, 6.96, 2.53], [5.44, 2.97, 6.09], [4.51, 10.15, 2.54], [9.24, 6.59, 4.47], [1.64, 6.67, 2.91], [0.14, 8.42, 6.45], [7.5, 6.54, 9.93], [1.29, 4.42, 10.18], [5.55, 9.41, 5.38], [7.05, 4.54, 1.4]]}}, "density": {"method": "The volume that VASP's r²SCAN+rVV10 gave after the learned potential's quench.", "known_error": "It was 4% from the measured density (root mean square) in 45 oxide glasses and dense films.", "g_per_cm3": 3.7}, "thermal_conductivity": {"method": "Calculated by the harmonic theory of Allen and Feldman, in r²SCAN+rVV10 without spin, by our plane-wave PAW DFT code. That relaxed the cell's atoms again at its volume, to 0.003 eV/Å, and found its force constants by perturbation theory, at 500 eV and Γ. They were interpolated to 4×4×4 wavevectors, with the long-ranged forces of the Born charges. A mode's diffusivity sums its couplings to the others by the heat flux, and we gave that sum's delta function a Gaussian's standard deviation of 1.5 meV, which is four spacings of the lower half of the modes. The modes have Bose–Einstein statistics, and the structure is frozen at every temperature. Anharmonicity, the long free paths of sound waves, any electrons' heat and a film's interfaces are left out.", "known_error": "It usually reads low, and it failed its check on films. For about 55 bulk oxide glasses at room temperature, it gave a median 0.8 of the measured value, and 0.65 to 1.1 for eight in ten. About a quarter of those were measured as diffusivities, which we multiplied by our own heat capacities. For 19 oxide and nitride films the median was 0.8 too, but that range was 0.5 to 1.6, and it predicted the changes between one laboratory's films no better than assuming none. In–Zn and In–Ga–Zn oxides read 0.45 to 0.75, and no oxide of Hf or Zr could be checked. Other temperatures are nearly unchecked, and the cold values can be much lower still, as Si₃N₄'s was at 100 K.", "at_300_k_w_per_m_k": 1.23, "along_x_y_and_z_at_300_k_w_per_m_k": [1.1, 1.26, 1.33], "by_temperature_w_per_m_k": {"100 K": 0.451, "150 K": 0.727, "200 K": 0.945, "250 K": 1.11, "300 K": 1.23, "400 K": 1.39, "500 K": 1.48, "600 K": 1.54}}, "dielectric_response": {"method": "Perturbation theory in r²SCAN+rVV10 by our DFT code, on a shifted 2×2×2 mesh, with the ions' part from the harmonic modes at Γ. One soft mode can dominate that part in a cell.", "known_error": "These weren't themselves checked against measurements. In 356 oxide cells both constants were a median 2% above those of a method in VASP, whose static constant erred by about 25% against measured oxides. That one was 1.6 to 1.8 times too high for five of nine films with much La or Zr, and only 0.4 to 0.6 of the four highest measured constants, those of Nb₂O₅, SrTa₂O₆, LaLuO₃ and a bismuth borate.", "electronic_dielectric_constant": 2.91, "static_dielectric_constant": 9.35, "mean_born_charges_e": {"Al": 2.77, "Hf": 4.52, "O": -1.89}}, "run_times": ["r²SCAN+rVV10 relaxation, perturbation theory with a field and Allen–Feldman sums in our DFT code (99 atoms): 377 s on 16 vCPUs (AMD EPYC)."]}